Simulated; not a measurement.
{"formula": "BaSmCuS3", "space_group": "Cmcm", "property": "band gap under pressure", "method": {"name": "r²SCAN, from cells of slightly less and more volume with the shape and atoms relaxed, at 0 K", "program": "our DFT code", "known_error": "In our tests of r²SCAN on nine mostly stiff crystals without moments, the gap's dE/d ln V was on average 1.0 eV from the measured one and its dE/dP 7 meV per GPa, though a soft crystal's error per GPa can be many times that; none of those tests used our PAW files with 4f in the core."}, "notes": ["With 4f held in the core, the band edges are those of the other electrons, and the real crystal may have a 4f level between them.", "The remaining notes are on the crystal's structure and ground state.", "Sm is calculated as trivalent, with its 4f electrons held in the core, so their moment and levels are left out. Its PAW file is pslibrary's, regenerated with an added f projector that was set by agreement with VASP.", "Sm's empty 4f level may really lie below the conduction band, and narrow the gap.", "r²SCAN puts Cu's and Ag's filled d levels too high, so such a compound's gap is typically 0.6 to 1.1 eV too narrow, and can close."], "caution": "Some of these results are doubtful; see the notes after them.", "values": {"gap_slope_with_pressure_meV_per_GPa": -15.2, "gap_slope_with_log_volume_eV": 0.85, "least_direct_gap_slope_with_log_volume_eV": -0.05, "hydrostatic_bulk_modulus_GPa": 55.5}, "structure": {"cell": {"a": 4.057, "b": 13.561, "c": 10.436}, "sites": [["Ba", "4c", 0, 0.2557, 0.25], ["Sm", "4a", 0, 0, 0], ["Cu", "4c", 0, 0.5317, 0.25], ["S", "4c", 0, 0.9331, 0.25], ["S", "8f", 0, 0.367, 0.5693]], "relaxed_in": "r²SCAN", "starting_structure": "a calculated one from the Open Quantum Materials Database"}, "ground_state": {"method": "r²SCAN", "program": "our DFT code", "energy_above_hull_meV_per_atom": 0, "band_gap_eV": 1.37, "magnetic_order_without_4f_moments": "none"}, "notes_on_the_results": {"notes": ["With 2% less and more volume (steps of 0.02 in ln V), and the shape and atoms relaxed, the pressure changes by +1.16 and −1.06 GPa, which is a bulk modulus of 55.5 GPa. Each 1% of volume changes a by 0.26%, b by 0.43% and c by 0.31%.", "The r²SCAN gap changes by −19 meV when squeezed and by +15 meV when stretched, so dE/d ln V is 0.85 eV and dE/dP is −15.2 meV per GPa.", "The least direct gap changes by 0 meV when squeezed and by −2 meV when stretched, so its dE/d ln V is −0.05 eV and its dE/dP is 0.9 meV per GPa. The two sides differ, so that slope is rough.", "A slope of under 1 eV in the volume is within the method's error, so even its sign is unsure.", "The remaining notes are on the crystal's structure and ground state.", "Learned potentials relaxed some other structures of this formula and put them higher, and DFT didn't calculate them, so one may still be lower."]}, "run_times": {"this_property": ["Our DFT code, r²SCAN relaxation in a fixed cell, 6 runs (12 atoms, 144 k-points): from 7 s (1 step) to 21 s (4 steps) on 16 vCPUs (AMD EPYC), summing to 91 s.", "Our DFT code, r²SCAN single point with band energies, 3 runs (12 atoms, 48 k-points, bands at 31 k-points): 19 to 22 s each on 4 vCPUs (AMD EPYC), summing to 62 s.", "Together these used 28 vCPU-minutes."]}}